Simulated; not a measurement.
{"formula": "Ag2Au2Ge", "space_group": "C2/m", "property": "Mössbauer parameters", "of": {"nucleus": "197Au"}, "method": {"name": "r²SCAN", "program": "dft", "known_error": "Those of linear gold(I) were 11 to 38% too small, and those of square-planar gold(III) up to 1.9 mm/s off, most of all where the measured one is near zero."}, "notes": ["Spin–orbit coupling is left out, which can move the gradients at and beside Au. In our tests it moved some heavy elements' by next to nothing, and Bi's in Bi₂Se₃ by over half."], "values": {"sites": {"Au1": {"isomer_shift_mm_per_s": null, "quadrupole_splitting_mm_per_s": -0.5, "Vzz_1e21_V_per_m2": -4.48, "asymmetry": 0.54, "Vzz_axis": "at 78° to its shortest bond (to Ge)"}, "Au2": {"isomer_shift_mm_per_s": null, "quadrupole_splitting_mm_per_s": -0.92, "Vzz_1e21_V_per_m2": -8.71, "asymmetry": 0.08, "Vzz_axis": "along c (towards a neighbouring Au)"}}}, "structure": {"cell": {"a": 9.317, "b": 4.461, "c": 8.597, "beta": 97.25}, "sites": [["Ag", "4i", 0.044, 0, 0.3465], ["Ag", "4i", 0.1584, 0, 0.0341], ["Au", "4i", 0.3493, 0, 0.4352], ["Au", "4i", 0.4691, 0, 0.1496], ["Ge", "4i", 0.256, 0, 0.7259]], "relaxed_in": "r²SCAN", "starting_structure": "a calculated one from the Alexandria database"}, "ground_state": {"method": "r²SCAN", "program": "dft", "energy_above_hull_meV_per_atom": 128, "magnetic_order": "none"}, "notes_on_the_results": {"notes": ["The parameters are for atoms at rest. Velocities are for the γ ray of 77.3 keV. The splitting has the sign of eQVzz, for the ground level's tabulated quadrupole moment Q of +547 mb (Stone, IAEA, INDC(NDS)-0833, 2021). A site's number counts its element's sites in the structure's order.", "At Au1 the isomer shift comes out as +1.48 mm/s.", "At Au2 the isomer shift comes out as +1.31 mm/s.", "By Löwdin's projections in the DFT code, Au1's d orbitals hold 9.69 electrons, and dxy + dx²−y² − (dxz + dyz)/2 − dz² is −0.03, with z along the axis of Vzz; Au2's d orbitals hold 9.73 electrons, and dxy + dx²−y² − (dxz + dyz)/2 − dz² is +0.01, with z along the axis of Vzz. These counts move charge from anions to cations, so they compare only between sites with like neighbours, and to about 0.03 electron. A positive imbalance makes Vzz more positive, but uneven p orbitals, which aren't counted, often outweigh it.", "The isomer shift is against a source in Pt, from the density at the nucleus by a straight line that is fitted to the measured shifts of 12 sites. It misses those by nearly a fifth of their range, so the shift isn't given as a value."]}, "run_times": {"this_property": ["r²SCAN single point with electric field gradients (10 atoms, 2,160 k-points): 1.9 min on 16 vCPUs (Intel Xeon).", "r²SCAN single point with electric field gradients on a coarser k-mesh as a check (10 atoms, 1,176 k-points): 33 s on 16 vCPUs (Intel Xeon).", "r²SCAN single point (10 atoms, 540 k-points): 24 s on 16 vCPUs (Intel Xeon).", "Together these used 45 vCPU-minutes."]}}